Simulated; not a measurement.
{"formula": "Ca3Sn2S7", "space_group": "P6_3", "property": "lattice thermal conductivity", "of": {"temperature_K": 600}, "method": {"name": "the phonons' Boltzmann equation with three-phonon, four-phonon and isotope scattering, and wave-like tunnelling between branches, on forces from r²SCAN+rVV10", "program": "The DFT code, phono3py 4.13 and FourPhonon 1.3, with our own scripts for the force constants", "known_error": "In our test of r²SCAN near 300 K on 7 crystals with such strongly damped phonons, it was typically a factor of 1.4 from the measured value, and mostly too low."}, "notes": ["The crystal is taken as perfectly ordered, and any mixing of its elements on one kind of site, as in a solid solution, would usually lower the conductivity, and greatly if their masses differ widely.", "The conductivity is a mean over directions, for the perfect lattice as it is at 0 K, whether or not that survives to this temperature.", "The force constants were fitted to the forces in 58 randomly displaced supercells, with Born charges found by perturbation theory with r²SCAN.", "The strongest bonds set the cubic forces' share, which says little of a loosely held atom.", "The carriers' medians are weighted by the heat that each mode carries, and that of the free path needn't be the product of the other two. These medians follow whichever modes still carry the heat, so more scattering can raise them.", "The carriers' speed along a direction is only its part that way, and the figures that name no direction are of the mean.", "Branches are counted from the lowest at each wavevector.", "The phonons' mesh has 225 wavevectors, and a listed mode's share of the heat is that of all its equivalent wavevectors together. The modes nearest Γ also stand for the longer waves that the mesh misses, so their shares, and those of the lowest frequencies, depend on the mesh.", "Tunnelling between branches is in the conductivity, and is left out of the shares of the heat and of the medians.", "An element's sites are numbered in the order in which the structure lists them.", "Wavevectors q are in the reciprocal axes of the conventional cell.", "The values leave out spin–orbit coupling.", "The remaining notes are on the crystal's structure and ground state.", "The gap in r²SCAN+rVV10 is typically 20 to 30% too narrow, by our tests."], "caution": "Some of these results are doubtful; see the notes after them.", "structure": {"cell": {"a": 10.52, "c": 6.448}, "sites": [["Ca", "6c", 0.1237, 0.4113, 0], ["Sn", "2a", 0, 0, 0.0167], ["Sn", "2b", "1/3", "2/3", 0.5844], ["S", "2b", "1/3", "2/3", 0.2179], ["S", "6c", 0.057, 0.8449, 0.2652], ["S", "6c", 0.1099, 0.6243, 0.7484]], "relaxed_in": "r²SCAN+rVV10", "starting_structure": "a calculated one from the Open Quantum Materials Database"}, "values": {"conductivity_W_per_m_K": 1.5, "conductivity_by_axis_W_per_m_K": {"a": 1.0, "b": 1.0, "c": 2.4}, "isotopically_pure_conductivity_W_per_m_K": 1.5, "conductivity_in_100_nm_grains_W_per_m_K": 1.2, "conductivity_by_axis_within_one_100_nm_grain_W_per_m_K": {"a": 0.81, "b": 0.81, "c": 2.0}, "frequency_below_which_heat_is_carried_in_100_nm_grains_cm-1": {"50%": 43, "90%": 102}, "percent_of_heat_by_the_lowest_three_branches_in_100_nm_grains": 61, "lattice_thermal_diffusivity_mm2_per_s": 0.96, "isochoric_heat_capacity_MJ_per_m3_K": 1.57, "heat_carriers": {"median_free_path_nm": 24, "median_speed_km_per_s": 2.5, "median_lifetime_ps": 7.0, "percent_of_heat_capacity_that_carries_half_the_heat": 0.58}, "heat_carriers_along_the_best_direction": {"median_speed_km_per_s": 2.7, "median_lifetime_ps": 6.4, "percent_of_heat_capacity_that_carries_half_the_heat": 0.52}, "heat_carriers_along_the_worst_direction": {"median_speed_km_per_s": 1.7, "median_lifetime_ps": 13, "percent_of_heat_capacity_that_carries_half_the_heat": 0.13}, "frequency_below_which_heat_is_carried_cm-1": {"50%": 42, "90%": 88}, "percent_of_heat_by_frequency_cm-1": {"0 to 20": 11, "20 to 40": 39, "40 to 60": 23, "60 to 80": 17, "80 to 100": 2, "100 to 120": 3, "120 to 140": 1, "over 140": 4}, "percent_of_heat_by_branch": {"1": 18, "2": 29, "3": 22, "4": 3, "5": 1, "6": 3, "7 to 72": 24}, "modes_that_carry_the_most_heat": [{"branch": 2, "at": "q = (1/5, 0, 1/9)", "equivalent_wavevectors": 12, "frequency_cm-1": 26, "speed_km_per_s": 2.5, "lifetime_ps": 27, "percent_of_heat": 8.2}, {"branch": 3, "at": "q = (1/5, 0, 0)", "equivalent_wavevectors": 6, "frequency_cm-1": 32, "speed_km_per_s": 4.1, "lifetime_ps": 14, "percent_of_heat": 7.0}, {"branch": 3, "at": "q = (1/5, 0, 1/9)", "equivalent_wavevectors": 12, "frequency_cm-1": 43, "speed_km_per_s": 4.4, "lifetime_ps": 7.0, "percent_of_heat": 6.5}, {"branch": 1, "at": "q = (1/5, 0, 0)", "equivalent_wavevectors": 6, "frequency_cm-1": 16, "speed_km_per_s": 2.2, "lifetime_ps": 42, "percent_of_heat": 6.0}, {"branch": 3, "at": "q = (0, 0, 1/9)", "equivalent_wavevectors": 2, "frequency_cm-1": 34, "speed_km_per_s": 5.6, "lifetime_ps": 20, "percent_of_heat": 5.0}, {"branch": 1, "at": "q = (1/5, 0, 1/9)", "equivalent_wavevectors": 12, "frequency_cm-1": 22, "speed_km_per_s": 2.3, "lifetime_ps": 17, "percent_of_heat": 4.2}, {"branch": 2, "at": "q = (2/5, 1/5, 1/9)", "equivalent_wavevectors": 12, "frequency_cm-1": 42, "speed_km_per_s": 4.1, "lifetime_ps": 6.4, "percent_of_heat": 3.8}, {"branch": 8, "at": "q = (1/5, 0, 2/9)", "equivalent_wavevectors": 12, "frequency_cm-1": 71, "speed_km_per_s": 4.3, "lifetime_ps": 5.3, "percent_of_heat": 3.7}], "heat_capacity_weighted_anharmonic_linewidth_percent_of_frequency": 4.8, "cubic_forces_at_classical_thermal_displacements_percent_of_harmonic": 27, "four_phonon_percent_of_heat_carrying_phonons_scattering": 12, "tunnelling_percent_of_conductivity": 24}, "ground_state": {"method": "r²SCAN+rVV10", "program": "dft", "energy_above_hull_meV_per_atom": 58, "magnetic_order": "none"}, "notes_on_the_results": {"notes": ["The conductivity would be 11% higher without four-phonon scattering, and unchanged in the relaxation-time approximation.", "Our own correction for the longest sound waves, which phono3py's mesh samples poorly, gives 13% of the conductivity.", "The grains' walls are taken to scatter every phonon. The conductivity in grains includes 0.35 W/(m K) of tunnelling, which was calculated again with the walls' scattering added to the modes' widths. The values by axis within one grain include tunnelling.", "Tunnelling isn't calculated again for the mean values without four-phonon scattering and with one isotope of each element, but is held at 0.35 W/(m K).", "By the fitted force constants, the lowest optical mode at Γ is 36 cm⁻¹, moving the atoms mostly along c, with 47% of its kinetic energy on S (35% on S2) and 46% on Sn (34% on Sn1 and 11% on Sn2); and the lowest mode of the waves that double the cell, at M, is 27 cm⁻¹, moving the atoms mostly along c, with 54% of its kinetic energy on Sn (54% on Sn1) and 42% on S (41% on S2). Under 40 cm⁻¹ the fit can be off by tens of cm⁻¹, and can hide a weak instability. A mode can be low because its atoms are heavy, so these shares needn't show which atom is held most loosely.", "At 600 K its phonons are strongly damped. Heat then also shifts their frequencies, which is left out, and can change the value by a third or more.", "A separate calculation of its harmonic spectrum, by frozen waves, found no imaginary mode at its own wavevectors."]}, "run_times": {"this_property": ["Drawing of randomly displaced supercells: 2 s on 4 vCPUs (AMD EPYC).", "r²SCAN+rVV10 single point, 62 runs: from 13 s (96 atoms, 2 k-points) to 69 s (120 atoms, 2×2×2 k-mesh) on 16 vCPUs (Intel Xeon), summing to 29 min.", "r²SCAN DFPT permittivity and Born charges with their ground state (24 atoms, 45 k-points, further k-points of its own for the field's response): 62 s on 16 vCPUs (Intel Xeon).", "phono3py and FourPhonon, phonon Boltzmann transport with three-phonon scattering and randomly sampled four-phonon processes, after a fit of force constants to given forces (24 atoms, 225 three-phonon q-points): 2.7 min on 16 vCPUs (AMD EPYC).", "Together these used 8.7 vCPU-hours."]}}